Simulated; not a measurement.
{"formula": "LiCu2O2", "space_group": "Pnma", "property": "refractive index and optical absorption", "method": {"name": "r²SCAN by independent particles, moved to HSE06's gap, without excitons, local fields, phonons or spin–orbit coupling", "program": "dft", "known_error": "We have no test on magnets, and in our tests on 54 other crystals with direct gaps over 1.2 eV, it missed the refractive index measured below the gap by 3% on average."}, "notes": ["The onsets share the error of HSE06's gap. In our tests on nine magnetic oxides of copper, HSE06's gap was always wider than the measured one, by 1.4 eV on average.", "The remaining notes are on the crystal's structure and ground state.", "r²SCAN can choose the wrong magnetic order, or give one to a crystal that really has none."], "caution": "Some of these results are doubtful; see the notes after them.", "structure": {"cell": {"a": 5.672, "b": 2.845, "c": 12.394}, "sites": [["Li", "4c", 0.1303, 0.25, 0.0721], ["Cu", "4c", 0.123, 0.25, 0.4018], ["Cu", "4c", 0.1226, 0.25, 0.7564], ["O", "4c", 0.1153, 0.25, 0.6074], ["O", "4c", 0.1354, 0.25, 0.9066]], "relaxed_in": "r²SCAN", "starting_structure": "a calculated one from the Materials Project"}, "values": {"refractive_index_at_long_wavelengths": 2.37, "electronic_permittivity": 5.61, "refractive_index_at_589_nm": 2.55, "refractive_index_at_589_nm_by_polarisation": {"along a": 2.67, "along b": 2.68, "along c": 2.29}, "birefringence_at_long_wavelengths": 0.285, "birefringence_at_589_nm": 0.39, "abbe_number": null, "onset_of_direct_absorption_at_1_per_μm_eV": 2.6, "onset_above_band_gap_eV": 0.23, "onset_of_direct_absorption_at_10_per_μm_eV": 3.07, "direct_absorption_at_589_nm_per_μm": 0, "efficiency_of_an_ideal_solar_cell_0.5_μm_thick_by_direct_absorption_percent": 9.0}, "ground_state": {"method": "r²SCAN", "program": "dft", "energy_above_hull_meV_per_atom": 0, "magnetic_order": "antiferromagnetic"}, "notes_on_the_results": {"notes": ["Every transition is moved up by 1.54 eV, which makes the least direct gap 2.56 eV, as in HSE06. The band gap in HSE06 is 2.37 eV, and without phonons nothing is absorbed between the two.", "The transition across r²SCAN's least direct gap is forbidden or nearly so: its Kane energy 2|p|²/m is under 0.01 eV. No transition at that point up to 3.0 eV higher has a mean Kane energy of 1 eV.", "Some polarisation reaches 1 per μm at 2.59 eV, and at 2.70 eV all of them do, a spread of 0.11 eV. By axis, it is first reached at 2.59 eV along a, 2.70 eV along b and 2.62 eV along c.", "Up to 10 eV, the mean ε₂, smoothed, has 5 peaks, of which the lowest in energy and the most prominent are 2.5 at 3.2 eV, 7.6 at 4.0 eV, 6.7 at 5.5 eV and 3.5 at 7.5 eV.", "The mean index rises by 0.2203 from 656 to 486 nm, for an Abbe number of 7.0, which doesn't count, since the crystal absorbs at or near those wavelengths.", "Sunlight (AM1.5G) offers 7.9 mA/cm² above the band gap of 2.37 eV, of which a film 500 nm thick on a mirror, with no reflection at its front, absorbs 4.7 by direct transitions. With only the radiative loss of a perfect absorber with that gap, a film's efficiency would be 9.0%. That is as uncertain as the absorption near the edge.", "The shift exceeds the gap that it corrects, so the strength of the absorption near the edge is uncertain. Where that absorption is strong, the index is uncertain too, even at long wavelengths. In a magnet one shift for all transitions is crude, and those within an ion's own shell, which colour many such crystals, are missing.", "The order of its spins splits polarisations that the given structure makes alike, so the spread of the onsets is unsure, and the birefringence may owe something to that order.", "The remaining notes are on the crystal's structure and ground state.", "Without a U, the gap in r²SCAN of a compound with moments on an open d shell can be several times too narrow."]}, "run_times": {"this_property": ["HSE06 single point with band energies (40 atoms, 24 k-points, bands at 8 k-points, spin-polarised): 1.8 min on 32 vCPUs (AMD EPYC).", "r²SCAN single point with independent-particle optics, 2 runs (40 atoms, 112 k-points, spin-polarised): 92 s (1 k-point for the optics, 49 empty bands) and 60 min (97 empty bands) on 16 vCPUs (AMD EPYC).", "Together these used 17 vCPU-hours."]}}